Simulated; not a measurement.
{"formula": "CuHgCoF6", "space_group": "C2/c", "property": "magnetic ordering temperature, exchange couplings and magnons", "method": {"name": "r²SCAN+U (U = 2.3 eV on Co) fit to collinear orders' energies, with a classical Monte Carlo", "program": "The DFT code and UppASD 6.0.2", "known_error": "On oxides and fluorides with a U it was mostly too low, and came within a quarter of the measured ordering temperature for 7 of 9 in our first test but only 1 of 11 in a second, where it gave 0.1 to 2 times the measured one, and it was far too high for a ferromagnetic iodide."}, "notes": ["These values belong to the calculated collinear order, which may well not be the real one, and another order would have others.", "The couplings are from the energies of collinear orders, with the relaxed crystal held. 23 runs were made, in cells of up to 72 atoms. The k-meshes have 12 to 24 points.", "The Curie–Weiss temperature is much rougher than an ordering temperature, and can have the wrong sign where couplings compete.", "With a U the couplings and magnons may still be too strong. Classical spins order too low, which can hide that in the temperature.", "The values leave out spin–orbit coupling.", "The remaining notes are on the crystal's structure and ground state.", "r²SCAN+U can choose the wrong magnetic order, or give one to a crystal that really has none."], "caution": "Some of these results are doubtful; see the notes after them.", "structure": {"cell": {"a": 5.562, "b": 8.968, "c": 9.711, "beta": 91.2}, "sites": [["Cu", "4e", 0, 0.337, 0.25], ["Hg", "4a", 0, 0, 0], ["Co", "4e", 0, 0.6749, 0.25], ["F", "8f", 0.1375, 0.4969, 0.3571], ["F", "8f", 0.1543, 0.1707, 0.874], ["F", "8f", 0.1777, 0.1877, 0.3494]], "relaxed_in": "r²SCAN+U (U = 2.3 eV on Co)", "starting_structure": "a calculated one from the Alexandria database"}, "values": {"neel_temperature_K": null}, "ground_state": {"method": "r²SCAN+U", "program": "dft", "energy_above_hull_meV_per_atom": 34, "magnetic_order": "antiferromagnetic", "kind_of_order_is_decided_in_this_method": false}, "notes_on_the_results": {"notes": ["This fit gave KCuF₃ five times its measured temperature, so with spins on Cu none of the figures below is given as a value.", "They are fitted to E = −Σ J e·e over pairs of unit vectors, so a positive J favours parallel spins. There are 16 couplings, out to 7.1 Å, which take in those of longer bonds. Of the couplings, 9 are too small to tell from none, and taken as none. The fit misses the energies by 0.05 meV per spin, where those energies span 2.1 meV per spin. So large a misfit could hide weak couplings that matter, so the results are rough. The spins are Cu 1.0 and Co 3.0 μB, by the orders' net moments.", "The chief couplings in meV, each with the first atom's number of such neighbours and how their spins lie: Cu–Co −1.00 (1 at 3.03 Å, opposed), +0.14 (2 at 3.14 Å, parallel), −0.43 (1 at 5.94 Å, opposed), −0.17 (2 at 7.06 Å, half opposed); Cu–Cu +0.06 (4 at 5.28 Å, opposed); Co–Co −0.09 (4 at 5.28 Å, opposed), −0.09 (2 at 5.71 Å, half opposed).", "All of one atom's couplings add up to: Cu +1.49, Co +2.06 meV. In such a sum each counts as positive where it favours this order. In the model, parallel spins lie 1.7 meV per spin above this order, with the structure held.", "Cooled in UppASD, the model ends in another collinear order, 0.12 meV per spin below this order. That gain is 12.3% of the cooled state's energy. In that state the Co–Co pairs at 5.71 Å that are opposed in this order have a mean cosine of +1.00, and the Cu–Co pairs at 7.06 Å that are parallel in this order have a mean cosine of −1.00.", "In a classical Monte Carlo (UppASD) the cooled state orders at 4.4 K, against 7.9 K in mean field. That state isn't the collinear order that was calculated. The Curie–Weiss temperature is −5.2 K for these classical spins.", "With the same couplings, quantum spins that all had one S would have mean-field and Curie–Weiss temperatures (S + 1)/S times as large as these classical ones. But the model's moments differ in size, and if the real spins do too, no such factor holds.", "The remaining notes are on the crystal's structure and ground state.", "The crystal's relaxation began in space group P-31c with 18 atoms in the primitive cell, and didn't keep that symmetry.", "The magnetic order is undecided, since the lowest states are too close to rank with confidence.", "The crystal has moments on Cu, which has no U, and in our tests on such compounds the gap in r²SCAN+U was typically a third of HSE06's."]}, "run_times": {"this_property": ["r²SCAN+U single point, 23 runs (spin-polarised): from 25 s (36 atoms, 24 k-points) to 3.0 min (72 atoms, 12 k-points) on 16 vCPUs (Intel Xeon), summing to 27 min.", "UppASD, classical Heisenberg Monte Carlo temperature scan with the model's ground state (8 spins and 44 couplings per cell, supercells of some thousands of spins): 34 s on 16 vCPUs (AMD EPYC).", "Together these used 7.4 vCPU-hours."]}}